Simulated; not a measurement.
{"formula": "RbK3Mo2O8", "space_group": "P-3m1", "property": "relaxed structure and formation energy", "method": {"name": "r²SCAN", "program": "dft", "known_error": "On oxides and halides in our tests, it missed measured formation enthalpies by 0.07 eV per atom and volumes by 1% on average. Its competing phases and elements may have used any of our builds. Put on one zero, their energies agreed within 0.13 meV per atom in nine of ten, but about one magnetic run in fifty ended in another state."}, "notes": ["A learned potential took the relaxation's first steps, and DFT finished it. No distortion of lower symmetry was looked for, except any that an order of spins or orbitals brings, so the crystal may be unstable against one.", "The hull is built from a list of measured and predicted phases of these elements, in the same method. Most of those were relaxed by a learned potential and then loosely by DFT, which in a few left the potential's cell as it was.", "In our tests the cohesive energies of 22 transition metals missed by 0.4 eV per atom on average, and a compound carries its elements' errors in proportion.", "A label such as K1 counts that element's sites, in the structure's order.", "The formation energy is relative to bcc Rb, bcc K, bcc Mo and O₂ molecules.", "Our list of phases has no other structure of this formula, so none was compared.", "In a wide-gap oxide of Ti, V, Nb, Ta, Mo or W, the gap in r²SCAN is typically 0 to 15% below the measured edge of absorption, by our tests."], "structure": {"cell": {"a": 6.233, "c": 8.288}, "sites": [["Rb", "1a", 0, 0, 0], ["K", "1b", 0, 0, 0.5], ["K", "2d", "1/3", "2/3", 0.1809], ["Mo", "2d", "1/3", "2/3", 0.6917], ["O", "2d", "1/3", "2/3", 0.4799], ["O", "6i", 0.1799, 0.8201, 0.7676]], "relaxed_in": "r²SCAN", "before_relaxation": {"source": "a calculated one from the Alexandria database", "space_group": "P-3m1", "cell": {"a": 6.422, "c": 8.347}, "sites": [["Rb", "1a", 0, 0, 0], ["K", "1b", 0, 0, 0.5], ["K", "2d", "1/3", "2/3", 0.1829], ["Mo", "2d", "1/3", "2/3", 0.6968], ["O", "2d", "1/3", "2/3", 0.4828], ["O", "6i", 0.1816, 0.8184, 0.7726]]}}, "values": {"formation_energy_eV_per_atom": -2.227, "energy_above_hull_meV_per_atom": 53, "cohesive_energy_eV_per_atom": 4.89, "band_gap_eV": 5.02, "gap_is_direct": true, "least_direct_gap_eV": 5.02, "density_g_per_cm3": 3.11, "volume_Å3_per_atom": 19.92, "magnetic_order": "none", "dimensions_of_bonding": 3, "is_polar": false, "nearest_neighbours_Å": {"Mo–O": 1.76, "K–O": 2.48, "Rb–O": 2.73}, "neighbours": {"Rb": "6 O at 2.73 Å [RbO₆ octahedron, angles 76 to 104°]", "K1": "6 O at 2.95 Å", "K2": "7 O (1 at 2.48 and 6 at 3.15 Å)", "Mo": "4 O (1 at 1.76 and 3 at 1.77 Å) [MoO₄ tetrahedron]", "O1": "1 Mo at 1.76 Å and 1 K at 2.48 Å", "O2": "1 Mo at 1.77 Å, 1 Rb at 2.73 Å and 3 K (1 at 2.95 and 2 at 3.15 Å)"}, "shortest_distances_of_other_pairs_Å": {"K–Mo": 3.75, "Rb–K": 3.9}, "lowest_mixture_of_other_formulas": [{"formula": "K2MoO4", "space_group": "C2/m", "share_of_atoms": 0.75, "formation_energy_eV_per_atom": -2.282, "structure_is_from": "the Materials Project"}, {"formula": "Rb2MoO4", "space_group": "C2/m", "share_of_atoms": 0.25, "formation_energy_eV_per_atom": -2.275, "structure_is_from": "the Materials Project"}], "energy_above_that_mixture_meV_per_atom": 53}, "notes_on_the_results": {"notes": ["No moments survive from a start with parallel spins.", "The band gap is direct, at M."]}, "run_times": {"relaxation_and_ground_state": ["The learned potential PET-MAD, first guess at the structure, which DFT may not use (14 atoms): 23 s on 4 vCPUs (Intel Xeon).", "r²SCAN single point, 2 runs (14 atoms): 10 s (36 k-points, spin-polarised) and 17 s (144 k-points) on 4 vCPUs (Intel Xeon).", "r²SCAN relaxation (14 atoms, 36 k-points, 6 steps): 18 s on 4 vCPUs (Intel Xeon).", "r²SCAN single point with band energies, 2 runs (14 atoms, 36 k-points): 18 s (bands at 21 k-points) and 25 s (bands at 46 k-points) on 4 vCPUs (Intel Xeon).", "Together these used 7.4 vCPU-minutes."]}}